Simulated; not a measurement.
{"formula": "AgBiSnSe4", "space_group": "Imma", "property": "optical response and colour of a metal", "method": {"name": "r²SCAN+rVV10", "program": "dft", "known_error": "In our tests on 21 metals, its reflectance near 633 nm missed the measured one by 4 percentage points in the median, but by 19 to 28 in copper, TiN and AuAl₂, and in an earlier test by 38 in VN."}, "notes": ["The spectrum is that of independent particles, without local fields or spin–orbit coupling. The free electrons' damping isn't calculated, but taken as 0.1 eV. The transitions between bands are smeared by 0.1 eV, and their lifetimes, which would smooth peaks and dips, are left out.", "A reflectance is a flat surface's at normal incidence, and the colour is that of its mirror reflection in daylight. They and ε are means over polarisations. The film is free-standing and has that mean ε, and the sunlight is AM1.5G. The sphere is far smaller than the wavelength, and a value for a range is a mean over photon energy. The dip is the lowest clear local minimum from 390 to 750 nm, and its place is only rough.", "The remaining notes are on the crystal's structure and ground state.", "r²SCAN+rVV10 puts Cu's and Ag's filled d levels too high, so such a compound's gap is typically 0.6 to 1.1 eV too narrow, and can close."], "caution": "Some of these results are doubtful; see the notes after them.", "structure": {"cell": {"a": 8.159, "b": 8.252, "c": 11.492}, "sites": [["Ag", "4e", 0, 0.25, 0.6268], ["Bi", "4a", 0, 0, 0], ["Sn", "4c", 0.25, 0.25, 0.25], ["Se", "8h", 0, 0.023, 0.2544], ["Se", "8i", 0.2501, 0.25, 0.0164]], "relaxed_in": "r²SCAN+rVV10", "starting_structure": "a calculated one from the Alexandria database"}, "values": {"unscreened_plasma_energy_of_free_electrons_eV": null, "polarisation_of_plasmon_and_onset": "none, as they are those of the mean ε", "lowest_plasmon_eV": null, "interband_onset_eV": 0.63, "reflectance_percent": {"450 nm": 40, "550 nm": 36, "633 nm": 32, "650 nm": 31}, "permittivity_at_633_nm": {"ε1": 12, "ε2": 2.6}, "dip_in_reflectance": {"wavelength_nm": 740, "reflectance_percent": 30}, "interband_ε2": {"0.5 eV": 0.11, "0.75 eV": 2.4, "1 eV": 4.1, "1.25 eV": 5.7, "1.5 eV": 5.3, "2 eV": 2.6, "3 eV": 13, "5 eV": 8.6}, "colour_CIELAB": {"L*": 66, "a*": -2, "b*": -6, "C*": 6}, "sunlight_absorbed_by_an_opaque_piece_percent": 65, "daylight_through_a_10_nm_film_percent": 49, "width_of_hyperbolic_range_eV": 0.0, "absorption_of_a_small_sphere_in_water_um2_per_um3": {"400 to 700 nm": 4.3, "700 to 1350 nm": 2.6}, "mean_interband_ε2_from_800_to_2500_nm": 3.8}, "ground_state": {"method": "r²SCAN+rVV10", "program": "dft", "energy_above_hull_meV_per_atom": 39, "magnetic_order": "none"}, "notes_on_the_results": {"notes": ["In this method it is a semimetal, whose few free carriers depend on how the Fermi level is smeared. Their plasma energy comes out about 0.3 eV (0.3 along a, 0.4 along b and 0.3 along c), which is too rough to count as a value, and the plasmon gets none either.", "Up to 8 eV, the mean ε₂ of the transitions between bands has local peaks of 5.6 at 1.3 eV and 20 at 3.6 eV. It first reaches 1 at 0.63 eV.", "Between 0.5 and 5 eV, a small sphere of it in water absorbs with its most prominent peak at 1.56 eV, where its cross-section for each volume is 3.7 μm² per μm³ and ε is 11 + 5.5i for the polarisation that absorbs most. By 5 eV that cross-section has risen further, to 62. The sphere's plasmon needs ε₁ near −3.5 and a small ε₂.", "From 3.91 eV to 4.04 eV, ε₁ is negative for one polarisation and positive for another. But to count as hyperbolic it has to be larger in size than ε₂ in both, and no such range is 0.05 eV wide. Within that stretch it comes nearest at 3.98 eV, where ε is 0.11 + 16i along a, 1.1 + 16i along b and −0.94 + 16i along c."]}, "run_times": {"this_property": ["r²SCAN+rVV10 single point with independent-particle optics (14 atoms, 192 k-points, 106 empty bands): 41 min on 16 vCPUs (AMD EPYC)."]}}